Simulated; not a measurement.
{"material": "amorphous Al₀.₈Ge₀.₂O₁.₆ on GaN", "family": "amorphous insulators on GaN and silicon carbide", "design": {"channel": "GaN", "host": "Al", "guest": "Ge", "share": 0.2, "nitrogen": 0}, "what": "one periodic stack of amorphous Al₀.₈Ge₀.₂O₁.₆ and GaN(0001), with two interfaces", "formula": "Al40Ga120Ge10H18N120O89", "method": "Quenched from the melt with the learned potential PET-MAD, and partly relaxed in r²SCAN with the channel's inner planes held. The barriers use this stack's line-up, HSE06 edges for the channel, and dielectric-dependent PBE0 edges for the vibrating glass. The channel is two mirrored halves, whose backs are capped with hydrogen and face each other across a gap.", "check_against_measurements": {"summary": "Barriers for holes were compared with 18 photoemission values from three groups, mostly of simple oxides on GaN. A change of insulator within one group's values was 0.63 eV off, against 1.03 eV for predicting no change, but among the metal oxides alone it was hardly better than predicting no change. Barriers for electrons failed the same check (1.6 eV off, no better than no change), and oxynitrides, the interface's own dipole and the other properties are unchecked.", "properties": {"barrier for holes": {"bar": "missed, with an error in a change of 0.63 eV, where 0.5 was allowed and predicting no change gives 1.03", "least_change_taken_as_resolved": "0.65 eV"}}, "failed": {"barrier for electrons": "an error in a change of 1.63 eV, against a bar of 0.50 and 1.60 for predicting no change"}}, "known_limit": "Against 12 measured cases on GaN and SiC, ten of this method's conduction edges were within about 0.8 eV, as often high as low. MgO's was about 3 eV too low, and that of an oxide of Al and Ti 1.5 eV too high. So a change in the barrier for electrons between insulators was no better than predicting none.", "caveats": ["By our own rule, a cell is partly crystallised if its cations' strongest Bragg peak is over half a perfect crystal's. Glassy ones have 0.15 to 0.4 of it, and some lie between.", "The hybrid's gaps of these glasses can miss those of real films by about 2 eV either way. Silica's is 9.9 eV against a measured 8.9 (Afanas'ev and Stesmans, 2000), and MgO's barriers on GaN are 2.3 eV for holes and 0.1 for electrons, against a measured 1.2 and 2.8 (Supardan and colleagues, 2019)."], "against_photoemission": "This very pair wasn't compared. In the check's Al₂O₃ on GaN, the insulator's conduction edge over the channel's valence edge is 0.13 eV above the median of 3 series of measurements (whose values span 0.8 eV), and the barrier for holes is within 0.1 eV of the median of 2 series of measurements (whose values span 0.8 eV). This design may miss by another amount.", "quench_ps": 13.8, "partly_crystallised": false, "strongest_bragg_peak_of_the_cations": 0.186, "barriers_ev": {"electrons": 2.095, "holes": 1.548}, "r2scan_gap_at_one_k_point_ev": 2.033, "largest_force_left_ev_angstrom": 0.144, "structure_from_learned_potential": {"lattice_angstrom": [[9.567, 5.524, 0.0], [-9.567, 5.524, 0.0], [0.0, 0.0, 45.767]], "sites_fractional": [["Ga", 0.0021, 0.4984, 0.6147], ["Ga", 0.1614, 0.8331, 0.6147], ["Ga", 0.9965, 0.9964, 0.6117], ["Ga", 0.1618, 0.3264, 0.6127], ["Ga", 0.3304, 0.6632, 0.6151], ["Ga", 0.3296, 0.1616, 0.6116], ["Ga", 0.4949, 0.496, 0.6098], ["Ga", 0.6666, 0.8279, 0.6122], ["Ga", 0.4947, 0.9913, 0.6111], ["Ga", 0.6648, 0.3261, 0.615], ["Ga", 0.8429, 0.6621, 0.6161], ["Ga", 0.8303, 0.1629, 0.6103], ["N", 0.1663, 0.6676, 0.6001], ["N", 0.3338, 1.0, 0.5972], ["N", 0.1637, 0.1627, 0.5981], ["N", 0.3258, 0.4961, 0.5987], ["N", 0.4982, 0.8245, 0.5987], ["N", 0.5004, 0.3297, 0.5999], ["N", 0.6707, 0.6601, 0.5995], ["N", 0.8302, 0.9961, 0.5982], ["N", 0.663, 0.1628, 0.5987], ["N", 0.8311, 0.492, 0.6008], ["N", 0.9984, 0.8342, 0.5982], ["N", 0.9987, 0.3314, 0.5991], ["Ga", 0.167, 0.6675, 0.5573], ["Ga", 0.3329, 0.9997, 0.5557], ["Ga", 0.1663, 0.1661, 0.5559], ["Ga", 0.3315, 0.5001, 0.5561], ["Ga", 0.4994, 0.8314, 0.5563], ["Ga", 0.5006, 0.3323, 0.5565], ["Ga", 0.6687, 0.6663, 0.5567], ["Ga", 0.833, 0.9991, 0.5558], ["Ga", 0.6657, 0.1666, 0.5561], ["Ga", 0.8331, 0.4993, 0.5574], ["Ga", 0.0002, 0.8333, 0.5563], ["Ga", 0.0005, 0.3341, 0.5563], ["N", 0.0, 0.5, 0.5423], ["N", 0.1667, 0.8333, 0.5423], ["N", 0.0, 0.0, 0.5423], ["N", 0.1667, 0.3333, 0.5423], ["N", 0.3333, 0.6667, 0.5423], ["N", 0.3333, 0.1667, 0.5423], ["N", 0.5, 0.5, 0.5423], ["N", 0.6667, 0.8333, 0.5423], ["N", 0.5, 0.0, 0.5423], ["N", 0.6667, 0.3333, 0.5423], ["N", 0.8333, 0.6667, 0.5423], ["N", 0.8333, 0.1667, 0.5423], ["Ga", 0.0, 0.5, 0.4996], ["Ga", 0.1667, 0.8333, 0.4996], ["Ga", 0.0, 0.0, 0.4996], ["Ga", 0.1667, 0.3333, 0.4996], ["Ga", 0.3333, 0.6667, 0.4996], ["Ga", 0.3333, 0.1667, 0.4996], ["Ga", 0.5, 0.5, 0.4996], ["Ga", 0.6667, 0.8333, 0.4996], ["Ga", 0.5, 0.0, 0.4996], ["Ga", 0.6667, 0.3333, 0.4996], ["Ga", 0.8333, 0.6667, 0.4996], ["Ga", 0.8333, 0.1667, 0.4996], ["N", 0.1667, 0.6667, 0.4856], ["N", 0.3333, 1.0, 0.4856], ["N", 0.1667, 0.1667, 0.4856], ["N", 0.3333, 0.5, 0.4856], ["N", 0.5, 0.8333, 0.4856], ["N", 0.5, 0.3333, 0.4856], ["N", 0.6667, 0.6667, 0.4856], ["N", 0.8333, 1.0, 0.4856], ["N", 0.6667, 0.1667, 0.4856], ["N", 0.8333, 0.5, 0.4856], ["N", 0.0, 0.8333, 0.4856], ["N", 1.0, 0.3333, 0.4856], ["Ga", 0.1667, 0.6667, 0.4428], ["Ga", 0.3333, 1.0, 0.4428], ["Ga", 0.1667, 0.1667, 0.4428], ["Ga", 0.3333, 0.5, 0.4428], ["Ga", 0.5, 0.8333, 0.4428], ["Ga", 0.5, 0.3333, 0.4428], ["Ga", 0.6667, 0.6667, 0.4428], ["Ga", 0.8333, 1.0, 0.4428], ["Ga", 0.6667, 0.1667, 0.4428], ["Ga", 0.8333, 0.5, 0.4428], ["Ga", 0.0, 0.8333, 0.4428], ["Ga", 1.0, 0.3333, 0.4428], ["N", 0.0, 0.5, 0.4288], ["N", 0.1667, 0.8333, 0.4288], ["N", 0.0, 0.0, 0.4288], ["N", 0.1667, 0.3333, 0.4288], ["N", 0.3333, 0.6667, 0.4288], ["N", 0.3333, 0.1667, 0.4288], ["N", 0.5, 0.5, 0.4288], ["N", 0.6667, 0.8333, 0.4288], ["N", 0.5, 0.0, 0.4288], ["N", 0.6667, 0.3333, 0.4288], ["N", 0.8333, 0.6667, 0.4288], ["N", 0.8333, 0.1667, 0.4288], ["Ga", 0.0, 0.5, 0.3861], ["Ga", 0.1667, 0.8333, 0.3861], ["Ga", 0.0, 0.0, 0.3861], ["Ga", 0.1667, 0.3333, 0.3861], ["Ga", 0.3333, 0.6667, 0.3861], ["Ga", 0.3333, 0.1667, 0.3861], ["Ga", 0.5, 0.5, 0.3861], ["Ga", 0.6667, 0.8333, 0.3861], ["Ga", 0.5, 0.0, 0.3861], ["Ga", 0.6667, 0.3333, 0.3861], ["Ga", 0.8333, 0.6667, 0.3861], ["Ga", 0.8333, 0.1667, 0.3861], ["N", 0.1667, 0.6667, 0.3721], ["N", 0.3333, 1.0, 0.3721], ["N", 0.1667, 0.1667, 0.3721], ["N", 0.3333, 0.5, 0.3721], ["N", 0.5, 0.8333, 0.3721], ["N", 0.5, 0.3333, 0.3721], ["N", 0.6667, 0.6667, 0.3721], ["N", 0.8333, 1.0, 0.3721], ["N", 0.6667, 0.1667, 0.3721], ["N", 0.8333, 0.5, 0.3721], ["N", 0.0, 0.8333, 0.3721], ["N", 1.0, 0.3333, 0.3721], ["H", 0.3333, 1.0, 0.3498], ["H", 0.1667, 0.1667, 0.3498], ["H", 0.3333, 0.5, 0.3498], ["H", 0.5, 0.8333, 0.3498], ["H", 0.6667, 0.6667, 0.3498], ["H", 0.6667, 0.1667, 0.3498], ["H", 0.8333, 0.5, 0.3498], ["H", 0.0, 0.8333, 0.3498], ["H", 1.0, 0.3333, 0.3498], ["Ga", 0.9971, 0.5, 0.0018], ["Ga", 0.1711, 0.8357, 0.9973], ["Ga", 0.9966, 0.9993, 0.9996], ["Ga", 0.1663, 0.337, 0.0034], ["Ga", 0.3361, 0.6703, 0.9992], ["Ga", 0.3325, 0.1693, 0.0015], ["Ga", 0.5026, 0.5029, 0.0037], ["Ga", 0.6673, 0.8414, 0.9993], ["Ga", 0.4749, 0.987, 0.9987], ["Ga", 0.6671, 0.3352, 0.0006], ["Ga", 0.8522, 0.6774, 0.0005], ["Ga", 0.8308, 0.1642, 0.0003], ["N", 0.1674, 0.6661, 0.0127], ["N", 0.3272, 0.0047, 0.0161], ["N", 0.1645, 0.1686, 0.0136], ["N", 0.3355, 0.5046, 0.0154], ["N", 0.4982, 0.835, 0.0139], ["N", 0.5017, 0.3356, 0.0155], ["N", 0.6754, 0.6737, 0.0113], ["N", 0.8307, 0.0016, 0.0152], ["N", 0.6571, 0.1596, 0.0107], ["N", 0.8319, 0.5009, 0.0147], ["N", 0.0101, 0.8432, 0.0156], ["N", 0.9952, 0.3329, 0.015], ["Ga", 0.1675, 0.6678, 0.0561], ["Ga", 0.3323, 0.0, 0.0574], ["Ga", 0.166, 0.1656, 0.0567], ["Ga", 0.3335, 0.5013, 0.0576], ["Ga", 0.4999, 0.8338, 0.0565], ["Ga", 0.5, 0.3326, 0.0575], ["Ga", 0.6693, 0.669, 0.0562], ["Ga", 0.8334, 0.0002, 0.057], ["Ga", 0.6647, 0.1648, 0.0556], ["Ga", 0.8329, 0.5001, 0.0572], ["Ga", 0.0027, 0.8355, 0.057], ["Ga", 0.9988, 0.333, 0.0574], ["N", 0.0, 0.5, 0.0707], ["N", 0.1667, 0.8333, 0.0707], ["N", 0.0, 0.0, 0.0707], ["N", 0.1667, 0.3333, 0.0707], ["N", 0.3333, 0.6667, 0.0707], ["N", 0.3333, 0.1667, 0.0707], ["N", 0.5, 0.5, 0.0707], ["N", 0.6667, 0.8333, 0.0707], ["N", 0.5, 0.0, 0.0707], ["N", 0.6667, 0.3333, 0.0707], ["N", 0.8333, 0.6667, 0.0707], ["N", 0.8333, 0.1667, 0.0707], ["Ga", 0.0, 0.5, 0.1135], ["Ga", 0.1667, 0.8333, 0.1135], ["Ga", 0.0, 0.0, 0.1135], ["Ga", 0.1667, 0.3333, 0.1135], ["Ga", 0.3333, 0.6667, 0.1135], ["Ga", 0.3333, 0.1667, 0.1135], ["Ga", 0.5, 0.5, 0.1135], ["Ga", 0.6667, 0.8333, 0.1135], ["Ga", 0.5, 0.0, 0.1135], ["Ga", 0.6667, 0.3333, 0.1135], ["Ga", 0.8333, 0.6667, 0.1135], ["Ga", 0.8333, 0.1667, 0.1135], ["N", 0.1667, 0.6667, 0.1275], ["N", 0.3333, 1.0, 0.1275], ["N", 0.1667, 0.1667, 0.1275], ["N", 0.3333, 0.5, 0.1275], ["N", 0.5, 0.8333, 0.1275], ["N", 0.5, 0.3333, 0.1275], ["N", 0.6667, 0.6667, 0.1275], ["N", 0.8333, 1.0, 0.1275], ["N", 0.6667, 0.1667, 0.1275], ["N", 0.8333, 0.5, 0.1275], ["N", 0.0, 0.8333, 0.1275], ["N", 1.0, 0.3333, 0.1275], ["Ga", 0.1667, 0.6667, 0.1702], ["Ga", 0.3333, 1.0, 0.1702], ["Ga", 0.1667, 0.1667, 0.1702], ["Ga", 0.3333, 0.5, 0.1702], ["Ga", 0.5, 0.8333, 0.1702], ["Ga", 0.5, 0.3333, 0.1702], ["Ga", 0.6667, 0.6667, 0.1702], ["Ga", 0.8333, 1.0, 0.1702], ["Ga", 0.6667, 0.1667, 0.1702], ["Ga", 0.8333, 0.5, 0.1702], ["Ga", 0.0, 0.8333, 0.1702], ["Ga", 1.0, 0.3333, 0.1702], ["N", 0.0, 0.5, 0.1842], ["N", 0.1667, 0.8333, 0.1842], ["N", 0.0, 0.0, 0.1842], ["N", 0.1667, 0.3333, 0.1842], ["N", 0.3333, 0.6667, 0.1842], ["N", 0.3333, 0.1667, 0.1842], ["N", 0.5, 0.5, 0.1842], ["N", 0.6667, 0.8333, 0.1842], ["N", 0.5, 0.0, 0.1842], ["N", 0.6667, 0.3333, 0.1842], ["N", 0.8333, 0.6667, 0.1842], ["N", 0.8333, 0.1667, 0.1842], ["Ga", 0.0, 0.5, 0.227], ["Ga", 0.1667, 0.8333, 0.227], ["Ga", 0.0, 0.0, 0.227], ["Ga", 0.1667, 0.3333, 0.227], ["Ga", 0.3333, 0.6667, 0.227], ["Ga", 0.3333, 0.1667, 0.227], ["Ga", 0.5, 0.5, 0.227], ["Ga", 0.6667, 0.8333, 0.227], ["Ga", 0.5, 0.0, 0.227], ["Ga", 0.6667, 0.3333, 0.227], ["Ga", 0.8333, 0.6667, 0.227], ["Ga", 0.8333, 0.1667, 0.227], ["N", 0.1667, 0.6667, 0.241], ["N", 0.3333, 1.0, 0.241], ["N", 0.1667, 0.1667, 0.241], ["N", 0.3333, 0.5, 0.241], ["N", 0.5, 0.8333, 0.241], ["N", 0.5, 0.3333, 0.241], ["N", 0.6667, 0.6667, 0.241], ["N", 0.8333, 1.0, 0.241], ["N", 0.6667, 0.1667, 0.241], ["N", 0.8333, 0.5, 0.241], ["N", 0.0, 0.8333, 0.241], ["N", 1.0, 0.3333, 0.241], ["H", 0.3333, 1.0, 0.2633], ["H", 0.1667, 0.1667, 0.2633], ["H", 0.3333, 0.5, 0.2633], ["H", 0.5, 0.8333, 0.2633], ["H", 0.6667, 0.6667, 0.2633], ["H", 0.6667, 0.1667, 0.2633], ["H", 0.8333, 0.5, 0.2633], ["H", 0.0, 0.8333, 0.2633], ["H", 1.0, 0.3333, 0.2633], ["O", 0.3129, 0.8858, 0.8561], ["O", 0.2757, 0.2219, 0.7366], ["Al", 0.3319, 0.4912, 0.9471], ["O", 0.0722, 0.024, 0.7639], ["Ge", 0.3191, 0.0298, 0.8367], ["Al", 0.4566, 0.0997, 0.7704], ["O", 0.9807, 0.7088, 0.9689], ["O", 0.4523, 0.5001, 0.6499], ["O", 0.9722, 0.465, 0.9602], ["O", 0.838, 0.9989, 0.8434], ["Al", 0.3548, 0.6255, 0.6913], ["Al", 0.9377, 0.0487, 0.8795], ["Al", 0.8648, 0.6523, 0.7299], ["O", 0.4627, 0.3399, 0.6943], ["O", 0.4636, 0.4626, 0.9635], ["Al", 0.6344, 0.3926, 0.6819], ["O", 0.9729, 0.2281, 0.8653], ["Al", 0.5211, 0.7828, 0.9348], ["Ge", 0.1998, 0.5859, 0.7907], ["Al", 0.6914, 0.8428, 0.8306], ["O", 0.7943, 0.221, 0.8183], ["Al", 0.9197, 0.1699, 0.8294], ["O", 0.7286, 0.4855, 0.8653], ["Al", 0.5938, 0.681, 0.7357], ["Al", 0.6793, 0.9336, 0.7733], ["Al", 0.3749, 0.5837, 0.8477], ["O", 0.32, 0.4238, 0.9124], ["Al", 0.1366, 0.6878, 0.7295], ["O", 0.6774, 0.0842, 0.7041], ["O", 0.6185, 0.9472, 0.8086], ["O", 0.5354, 0.6412, 0.6989], ["O", 0.6554, 0.2786, 0.6575], ["Ge", 0.4978, 0.3313, 0.9494], ["Al", 0.7326, 0.3831, 0.7491], ["O", 0.5528, 0.6631, 0.9181], ["O", 0.2876, 0.4285, 0.6974], ["O", 0.2992, 0.6726, 0.8704], ["O", 0.8247, 0.1538, 0.6511], ["Al", 0.4572, 0.8609, 0.8718], ["O", 0.2458, 0.9775, 0.9133], ["O", 0.5221, 0.9785, 0.6507], ["O", 0.6598, 0.8887, 0.9598], ["O", 0.7033, 0.4546, 0.7164], ["Al", 0.9352, 0.346, 0.8827], ["O", 0.3533, 0.5735, 0.8054], ["O", 0.5434, 0.2739, 0.7558], ["Ge", 0.6235, 0.0873, 0.8268], ["Al", 0.976, 0.1704, 0.6689], ["Al", 0.836, 0.1549, 0.7241], ["O", 0.6862, 0.8022, 0.6517], ["O", 0.8618, 0.5682, 0.9125], ["O", 0.0974, 0.3092, 0.7506], ["O", 0.1536, 0.6964, 0.9237], ["O", 0.0357, 0.4425, 0.7912], ["Al", 0.7675, 0.6738, 0.7838], ["Al", 0.2969, 0.8703, 0.9286], ["O", 0.2812, 0.9922, 0.7618], ["Al", 0.1913, 0.0401, 0.7359], ["O", 0.7575, 0.7149, 0.7459], ["Al", 0.6627, 0.123, 0.6673], ["O", 0.9858, 0.0118, 0.6526], ["O", 0.1919, 0.5656, 0.7131], ["O", 0.9742, 0.2851, 0.6988], ["O", 0.4728, 0.1014, 0.8116], ["Al", 0.095, 0.8845, 0.7795], ["O", 0.7761, 0.2983, 0.8978], ["O", 0.0549, 0.372, 0.9109], ["O", 0.1487, 0.2909, 0.6533], ["O", 0.3288, 0.886, 0.968], ["O", 0.8127, 0.5455, 0.7663], ["Ge", 0.6181, 0.6382, 0.6664], ["O", 0.0074, 0.5127, 0.8658], ["O", 0.9479, 0.9613, 0.9621], ["O", 0.7811, 0.7412, 0.8452], ["O", 0.9108, 0.048, 0.7011], ["O", 0.4248, 0.8027, 0.7021], ["O", 0.6621, 0.3641, 0.9604], ["O", 0.186, 0.6975, 0.8158], ["O", 0.2378, 0.6902, 0.7602], ["O", 0.169, 0.3754, 0.9636], ["Al", 0.703, 0.399, 0.9008], ["O", 0.0136, 0.4917, 0.6548], ["O", 0.8194, 0.9947, 0.9075], ["Al", 0.4531, 0.3469, 0.734], ["O", 0.2339, 0.4215, 0.8563], ["O", 0.333, 0.684, 0.6555], ["O", 0.0288, 0.9602, 0.8674], ["O", 0.4028, 0.0221, 0.697], ["O", 0.0501, 0.7815, 0.7451], ["O", 0.3215, 0.1857, 0.6524], ["O", 0.1627, 0.9536, 0.8168], ["Al", 0.4905, 0.5128, 0.8985], ["Ge", 0.1334, 0.3892, 0.7165], ["Al", 0.2847, 0.0416, 0.6751], ["O", 0.8743, 0.1719, 0.96], ["O", 0.1169, 0.1611, 0.8988], ["Al", 0.1707, 0.3332, 0.8882], ["O", 0.9818, 0.7169, 0.6467], ["O", 0.6087, 0.5357, 0.8056], ["O", 0.8354, 0.3021, 0.7469], ["Al", 0.5287, 0.9446, 0.7241], ["O", 0.5802, 0.0413, 0.8625], ["O", 0.1363, 0.0003, 0.6984], ["Al", 0.1556, 0.2065, 0.7741], ["O", 0.6997, 0.5409, 0.6582], ["O", 0.9372, 0.7774, 0.8003], ["O", 0.3792, 0.6601, 0.9595], ["O", 0.5441, 0.3869, 0.912], ["Ge", 0.1675, 0.6912, 0.8531], ["O", 0.5491, 0.0231, 0.7583], ["O", 0.8285, 0.0856, 0.7596], ["Al", 0.8351, 0.0014, 0.9443], ["Al", 0.3282, 0.3387, 0.6696], ["Al", 0.9409, 0.2752, 0.7749], ["Al", 0.3573, 0.8587, 0.6727], ["Ge", 0.0249, 0.6325, 0.6743], ["O", 0.9602, 0.5776, 0.7107], ["O", 0.7072, 0.8022, 0.7931], ["O", 0.1807, 0.7632, 0.692], ["Ge", 0.9939, 0.6152, 0.9398], ["O", 0.4808, 0.5099, 0.7517], ["O", 0.0217, 0.1999, 0.7993], ["O", 0.3258, 0.144, 0.8624], ["O", 0.256, 0.9125, 0.6492], ["O", 0.0324, 0.7397, 0.8579], ["Al", 0.4343, 0.4739, 0.7902], ["O", 0.3604, 0.1767, 0.9612], ["O", 0.4473, 0.8636, 0.9128], ["Ge", 0.9535, 0.9251, 0.6874], ["O", 0.5008, 0.5236, 0.8609], ["O", 0.5316, 0.768, 0.8515], ["O", 0.59, 0.8331, 0.7425], ["Al", 0.1893, 0.0558, 0.8889], ["Al", 0.0076, 0.3328, 0.9468], ["Al", 0.9759, 0.8445, 0.837], ["O", 0.3142, 0.301, 0.7923], ["Al", 0.9066, 0.5903, 0.8741], ["Al", 0.6544, 0.564, 0.8429], ["O", 0.8578, 0.7523, 0.6955]]}, "structure_after_r2scan": {"lattice_angstrom": [[9.567, 5.524, 0.0], [-9.567, 5.524, 0.0], [0.0, 0.0, 45.767]], "sites_fractional": [["Ga", 0.0027, 0.4996, 0.6154], ["Ga", 0.1615, 0.833, 0.6155], ["Ga", 0.9984, 0.9974, 0.612], ["Ga", 0.1628, 0.327, 0.6125], ["Ga", 0.3318, 0.6642, 0.6152], ["Ga", 0.3306, 0.162, 0.6109], ["Ga", 0.496, 0.4967, 0.6091], ["Ga", 0.6683, 0.8287, 0.6122], ["Ga", 0.4961, 0.9918, 0.6114], ["Ga", 0.6659, 0.3264, 0.6144], ["Ga", 0.8453, 0.6639, 0.6156], ["Ga", 0.8316, 0.1636, 0.6103], ["N", 0.1673, 0.6682, 0.6005], ["N", 0.3348, 0.9996, 0.5974], ["N", 0.1644, 0.1633, 0.5979], ["N", 0.3266, 0.4969, 0.5986], ["N", 0.4997, 0.8254, 0.5988], ["N", 0.5019, 0.3307, 0.5995], ["N", 0.6721, 0.6609, 0.5994], ["N", 0.832, 0.9969, 0.5984], ["N", 0.6642, 0.1629, 0.5987], ["N", 0.8322, 0.4928, 0.6007], ["N", 0.0002, 0.8359, 0.5981], ["N", 0.9996, 0.3326, 0.5993], ["Ga", 0.1671, 0.6677, 0.5576], ["Ga", 0.333, 0.9994, 0.5559], ["Ga", 0.1661, 0.1661, 0.5558], ["Ga", 0.3312, 0.5003, 0.5561], ["Ga", 0.4994, 0.8316, 0.5564], ["Ga", 0.5008, 0.3324, 0.5562], ["Ga", 0.6691, 0.6666, 0.5566], ["Ga", 0.8334, 0.9992, 0.5559], ["Ga", 0.6658, 0.1664, 0.5561], ["Ga", 0.8333, 0.4994, 0.5574], ["Ga", 0.0007, 0.8338, 0.5562], ["Ga", 0.0006, 0.3345, 0.5565], ["N", 0.0, 0.5, 0.5423], ["N", 0.1667, 0.8333, 0.5423], ["N", 0.0, 0.0, 0.5423], ["N", 0.1667, 0.3333, 0.5423], ["N", 0.3333, 0.6667, 0.5423], ["N", 0.3333, 0.1667, 0.5423], ["N", 0.5, 0.5, 0.5423], ["N", 0.6667, 0.8333, 0.5423], ["N", 0.5, 0.0, 0.5423], ["N", 0.6667, 0.3333, 0.5423], ["N", 0.8333, 0.6667, 0.5423], ["N", 0.8333, 0.1667, 0.5423], ["Ga", 0.0, 0.5, 0.4996], ["Ga", 0.1667, 0.8333, 0.4996], ["Ga", 0.0, 0.0, 0.4996], ["Ga", 0.1667, 0.3333, 0.4996], ["Ga", 0.3333, 0.6667, 0.4996], ["Ga", 0.3333, 0.1667, 0.4996], ["Ga", 0.5, 0.5, 0.4996], ["Ga", 0.6667, 0.8333, 0.4996], ["Ga", 0.5, 0.0, 0.4996], ["Ga", 0.6667, 0.3333, 0.4996], ["Ga", 0.8333, 0.6667, 0.4996], ["Ga", 0.8333, 0.1667, 0.4996], ["N", 0.1667, 0.6667, 0.4856], ["N", 0.3333, 1.0, 0.4856], ["N", 0.1667, 0.1667, 0.4856], ["N", 0.3333, 0.5, 0.4856], ["N", 0.5, 0.8333, 0.4856], ["N", 0.5, 0.3333, 0.4856], ["N", 0.6667, 0.6667, 0.4856], ["N", 0.8333, 1.0, 0.4856], ["N", 0.6667, 0.1667, 0.4856], ["N", 0.8333, 0.5, 0.4856], ["N", 0.0, 0.8333, 0.4856], ["N", 1.0, 0.3333, 0.4856], ["Ga", 0.1667, 0.6667, 0.4428], ["Ga", 0.3333, 1.0, 0.4428], ["Ga", 0.1667, 0.1667, 0.4428], ["Ga", 0.3333, 0.5, 0.4428], ["Ga", 0.5, 0.8333, 0.4428], ["Ga", 0.5, 0.3333, 0.4428], ["Ga", 0.6667, 0.6667, 0.4428], ["Ga", 0.8333, 1.0, 0.4428], ["Ga", 0.6667, 0.1667, 0.4428], ["Ga", 0.8333, 0.5, 0.4428], ["Ga", 0.0, 0.8333, 0.4428], ["Ga", 1.0, 0.3333, 0.4428], ["N", 0.0, 0.5, 0.4288], ["N", 0.1667, 0.8333, 0.4288], ["N", 0.0, 0.0, 0.4288], ["N", 0.1667, 0.3333, 0.4288], ["N", 0.3333, 0.6667, 0.4288], ["N", 0.3333, 0.1667, 0.4288], ["N", 0.5, 0.5, 0.4288], ["N", 0.6667, 0.8333, 0.4288], ["N", 0.5, 0.0, 0.4288], ["N", 0.6667, 0.3333, 0.4288], ["N", 0.8333, 0.6667, 0.4288], ["N", 0.8333, 0.1667, 0.4288], ["Ga", 0.0, 0.5, 0.3861], ["Ga", 0.1667, 0.8333, 0.3861], ["Ga", 0.0, 0.0, 0.3861], ["Ga", 0.1667, 0.3333, 0.3861], ["Ga", 0.3333, 0.6667, 0.3861], ["Ga", 0.3333, 0.1667, 0.3861], ["Ga", 0.5, 0.5, 0.3861], ["Ga", 0.6667, 0.8333, 0.3861], ["Ga", 0.5, 0.0, 0.3861], ["Ga", 0.6667, 0.3333, 0.3861], ["Ga", 0.8333, 0.6667, 0.3861], ["Ga", 0.8333, 0.1667, 0.3861], ["N", 0.1667, 0.6667, 0.3721], ["N", 0.3333, 1.0, 0.3721], ["N", 0.1667, 0.1667, 0.3721], ["N", 0.3333, 0.5, 0.3721], ["N", 0.5, 0.8333, 0.3721], ["N", 0.5, 0.3333, 0.3721], ["N", 0.6667, 0.6667, 0.3721], ["N", 0.8333, 1.0, 0.3721], ["N", 0.6667, 0.1667, 0.3721], ["N", 0.8333, 0.5, 0.3721], ["N", 0.0, 0.8333, 0.3721], ["N", 1.0, 0.3333, 0.3721], ["H", 0.3333, 1.0, 0.3498], ["H", 0.1667, 0.1667, 0.3498], ["H", 0.3333, 0.5, 0.3498], ["H", 0.5, 0.8333, 0.3498], ["H", 0.6667, 0.6667, 0.3498], ["H", 0.6667, 0.1667, 0.3498], ["H", 0.8333, 0.5, 0.3498], ["H", 0.0, 0.8333, 0.3498], ["H", 1.0, 0.3333, 0.3498], ["Ga", 0.9977, 0.5, 0.002], ["Ga", 0.1731, 0.8362, 0.9976], ["Ga", 0.9972, 0.999, 0.9991], ["Ga", 0.1706, 0.3393, 0.003], ["Ga", 0.3368, 0.6686, 0.9997], ["Ga", 0.3346, 0.17, 0.0006], ["Ga", 0.5048, 0.5025, 0.0038], ["Ga", 0.6668, 0.8392, 0.9987], ["Ga", 0.4762, 0.9878, 0.9986], ["Ga", 0.6666, 0.336, 0.9987], ["Ga", 0.8535, 0.6783, 0.0001], ["Ga", 0.8316, 0.1639, 0.0], ["N", 0.1681, 0.6662, 0.0129], ["N", 0.3285, 0.0053, 0.016], ["N", 0.1657, 0.1689, 0.0132], ["N", 0.3385, 0.505, 0.0159], ["N", 0.4997, 0.8358, 0.0138], ["N", 0.5032, 0.3349, 0.0154], ["N", 0.6771, 0.6743, 0.0116], ["N", 0.8303, 0.0007, 0.0147], ["N", 0.6589, 0.1614, 0.0102], ["N", 0.8318, 0.5006, 0.0142], ["N", 0.0113, 0.8435, 0.0153], ["N", 0.9968, 0.3326, 0.0146], ["Ga", 0.1675, 0.6677, 0.0562], ["Ga", 0.3324, 0.0004, 0.0573], ["Ga", 0.1663, 0.1657, 0.0563], ["Ga", 0.3338, 0.5012, 0.0577], ["Ga", 0.5003, 0.8341, 0.0564], ["Ga", 0.5002, 0.3324, 0.0573], ["Ga", 0.6696, 0.6692, 0.0561], ["Ga", 0.8331, 0.9999, 0.0567], ["Ga", 0.6646, 0.1652, 0.0552], ["Ga", 0.8323, 0.4999, 0.0568], ["Ga", 0.0027, 0.8355, 0.0569], ["Ga", 0.999, 0.3328, 0.0572], ["N", 0.0, 0.5, 0.0707], ["N", 0.1667, 0.8333, 0.0707], ["N", 0.0, 0.0, 0.0707], ["N", 0.1667, 0.3333, 0.0707], ["N", 0.3333, 0.6667, 0.0707], ["N", 0.3333, 0.1667, 0.0707], ["N", 0.5, 0.5, 0.0707], ["N", 0.6667, 0.8333, 0.0707], ["N", 0.5, 0.0, 0.0707], ["N", 0.6667, 0.3333, 0.0707], ["N", 0.8333, 0.6667, 0.0707], ["N", 0.8333, 0.1667, 0.0707], ["Ga", 0.0, 0.5, 0.1135], ["Ga", 0.1667, 0.8333, 0.1135], ["Ga", 0.0, 0.0, 0.1135], ["Ga", 0.1667, 0.3333, 0.1135], ["Ga", 0.3333, 0.6667, 0.1135], ["Ga", 0.3333, 0.1667, 0.1135], ["Ga", 0.5, 0.5, 0.1135], ["Ga", 0.6667, 0.8333, 0.1135], ["Ga", 0.5, 0.0, 0.1135], ["Ga", 0.6667, 0.3333, 0.1135], ["Ga", 0.8333, 0.6667, 0.1135], ["Ga", 0.8333, 0.1667, 0.1135], ["N", 0.1667, 0.6667, 0.1275], ["N", 0.3333, 1.0, 0.1275], ["N", 0.1667, 0.1667, 0.1275], ["N", 0.3333, 0.5, 0.1275], ["N", 0.5, 0.8333, 0.1275], ["N", 0.5, 0.3333, 0.1275], ["N", 0.6667, 0.6667, 0.1275], ["N", 0.8333, 1.0, 0.1275], ["N", 0.6667, 0.1667, 0.1275], ["N", 0.8333, 0.5, 0.1275], ["N", 0.0, 0.8333, 0.1275], ["N", 1.0, 0.3333, 0.1275], ["Ga", 0.1667, 0.6667, 0.1702], ["Ga", 0.3333, 1.0, 0.1702], ["Ga", 0.1667, 0.1667, 0.1702], ["Ga", 0.3333, 0.5, 0.1702], ["Ga", 0.5, 0.8333, 0.1702], ["Ga", 0.5, 0.3333, 0.1702], ["Ga", 0.6667, 0.6667, 0.1702], ["Ga", 0.8333, 1.0, 0.1702], ["Ga", 0.6667, 0.1667, 0.1702], ["Ga", 0.8333, 0.5, 0.1702], ["Ga", 0.0, 0.8333, 0.1702], ["Ga", 1.0, 0.3333, 0.1702], ["N", 0.0, 0.5, 0.1842], ["N", 0.1667, 0.8333, 0.1842], ["N", 0.0, 0.0, 0.1842], ["N", 0.1667, 0.3333, 0.1842], ["N", 0.3333, 0.6667, 0.1842], ["N", 0.3333, 0.1667, 0.1842], ["N", 0.5, 0.5, 0.1842], ["N", 0.6667, 0.8333, 0.1842], ["N", 0.5, 0.0, 0.1842], ["N", 0.6667, 0.3333, 0.1842], ["N", 0.8333, 0.6667, 0.1842], ["N", 0.8333, 0.1667, 0.1842], ["Ga", 0.0, 0.5, 0.227], ["Ga", 0.1667, 0.8333, 0.227], ["Ga", 0.0, 0.0, 0.227], ["Ga", 0.1667, 0.3333, 0.227], ["Ga", 0.3333, 0.6667, 0.227], ["Ga", 0.3333, 0.1667, 0.227], ["Ga", 0.5, 0.5, 0.227], ["Ga", 0.6667, 0.8333, 0.227], ["Ga", 0.5, 0.0, 0.227], ["Ga", 0.6667, 0.3333, 0.227], ["Ga", 0.8333, 0.6667, 0.227], ["Ga", 0.8333, 0.1667, 0.227], ["N", 0.1667, 0.6667, 0.241], ["N", 0.3333, 1.0, 0.241], ["N", 0.1667, 0.1667, 0.241], ["N", 0.3333, 0.5, 0.241], ["N", 0.5, 0.8333, 0.241], ["N", 0.5, 0.3333, 0.241], ["N", 0.6667, 0.6667, 0.241], ["N", 0.8333, 1.0, 0.241], ["N", 0.6667, 0.1667, 0.241], ["N", 0.8333, 0.5, 0.241], ["N", 0.0, 0.8333, 0.241], ["N", 1.0, 0.3333, 0.241], ["H", 0.3333, 1.0, 0.2633], ["H", 0.1667, 0.1667, 0.2633], ["H", 0.3333, 0.5, 0.2633], ["H", 0.5, 0.8333, 0.2633], ["H", 0.6667, 0.6667, 0.2633], ["H", 0.6667, 0.1667, 0.2633], ["H", 0.8333, 0.5, 0.2633], ["H", 0.0, 0.8333, 0.2633], ["H", 1.0, 0.3333, 0.2633], ["O", 0.322, 0.8919, 0.8561], ["O", 0.3082, 0.2403, 0.7394], ["Al", 0.3455, 0.4958, 0.9451], ["O", 0.095, 0.037, 0.7631], ["Ge", 0.3303, 0.0393, 0.8379], ["Al", 0.4751, 0.1085, 0.7728], ["O", 0.982, 0.7097, 0.9684], ["O", 0.4549, 0.5021, 0.6492], ["O", 0.9709, 0.4628, 0.9604], ["O", 0.8446, 0.0089, 0.8442], ["Al", 0.3583, 0.6289, 0.6915], ["Al", 0.9362, 0.0383, 0.8796], ["Al", 0.8931, 0.6781, 0.732], ["O", 0.4616, 0.3389, 0.693], ["O", 0.476, 0.4707, 0.9638], ["Al", 0.6334, 0.3899, 0.6814], ["O", 0.0025, 0.2428, 0.8651], ["Al", 0.5095, 0.7703, 0.9345], ["Ge", 0.2148, 0.5923, 0.791], ["Al", 0.702, 0.8511, 0.8305], ["O", 0.8082, 0.2304, 0.8212], ["Al", 0.9353, 0.1786, 0.8299], ["O", 0.7451, 0.4911, 0.8641], ["Al", 0.6055, 0.6887, 0.7358], ["Al", 0.683, 0.9435, 0.7735], ["Al", 0.3979, 0.596, 0.8493], ["O", 0.3116, 0.3615, 0.9194], ["Al", 0.1491, 0.6912, 0.7298], ["O", 0.6832, 0.0883, 0.7044], ["O", 0.6293, 0.958, 0.8097], ["O", 0.5407, 0.6457, 0.6992], ["O", 0.6574, 0.279, 0.657], ["Ge", 0.4934, 0.3334, 0.9469], ["Al", 0.7496, 0.3925, 0.7499], ["O", 0.4802, 0.6179, 0.9162], ["O", 0.292, 0.433, 0.6966], ["O", 0.3078, 0.676, 0.868], ["O", 0.827, 0.1544, 0.6512], ["Al", 0.465, 0.8655, 0.8723], ["O", 0.2409, 0.967, 0.9131], ["O", 0.524, 0.9807, 0.6512], ["O", 0.6573, 0.8722, 0.9578], ["O", 0.6823, 0.4304, 0.7178], ["Al", 0.949, 0.3515, 0.8826], ["O", 0.3628, 0.5745, 0.8081], ["O", 0.5645, 0.2828, 0.7601], ["Ge", 0.638, 0.096, 0.8295], ["Al", 0.9789, 0.1731, 0.6691], ["Al", 0.8426, 0.1591, 0.7245], ["O", 0.6891, 0.8025, 0.6515], ["O", 0.8693, 0.5706, 0.9121], ["O", 0.1112, 0.3118, 0.7502], ["O", 0.1565, 0.6912, 0.9239], ["O", 0.0521, 0.4466, 0.7916], ["Al", 0.7788, 0.6867, 0.7835], ["Al", 0.2971, 0.866, 0.9291], ["O", 0.3012, 0.0019, 0.7629], ["Al", 0.2228, 0.0605, 0.7364], ["O", 0.7724, 0.7288, 0.7453], ["Al", 0.6662, 0.1245, 0.6675], ["O", 0.9921, 0.0152, 0.6532], ["O", 0.1931, 0.5664, 0.7127], ["O", 0.9793, 0.288, 0.6989], ["O", 0.4869, 0.1107, 0.8139], ["Al", 0.1149, 0.8976, 0.7795], ["O", 0.7878, 0.3059, 0.8958], ["O", 0.0593, 0.3697, 0.9123], ["O", 0.1507, 0.2926, 0.6531], ["O", 0.3304, 0.8869, 0.9679], ["O", 0.8277, 0.5595, 0.765], ["Ge", 0.6164, 0.638, 0.6661], ["O", 0.0251, 0.5179, 0.8655], ["O", 0.9445, 0.9566, 0.9619], ["O", 0.7953, 0.7526, 0.8435], ["O", 0.916, 0.0518, 0.7015], ["O", 0.4256, 0.8055, 0.703], ["O", 0.6584, 0.3622, 0.9585], ["O", 0.1951, 0.7063, 0.8143], ["O", 0.2561, 0.6911, 0.7596], ["O", 0.1767, 0.3846, 0.9639], ["Al", 0.7097, 0.403, 0.9003], ["O", 0.0105, 0.4939, 0.6556], ["O", 0.8115, 0.9819, 0.9065], ["Al", 0.4878, 0.3596, 0.7336], ["O", 0.2882, 0.435, 0.8698], ["O", 0.3373, 0.6879, 0.6557], ["O", 0.0349, 0.9609, 0.866], ["O", 0.4081, 0.0268, 0.6978], ["O", 0.0721, 0.7898, 0.7462], ["O", 0.3254, 0.1903, 0.6512], ["O", 0.1771, 0.9617, 0.817], ["Al", 0.4432, 0.4697, 0.8931], ["Ge", 0.1393, 0.3916, 0.7162], ["Al", 0.297, 0.0531, 0.675], ["O", 0.8755, 0.1684, 0.9594], ["O", 0.0988, 0.1372, 0.9016], ["Al", 0.1664, 0.3128, 0.8937], ["O", 0.9851, 0.7175, 0.646], ["O", 0.6278, 0.5452, 0.805], ["O", 0.8523, 0.3116, 0.7474], ["Al", 0.5349, 0.9481, 0.7245], ["O", 0.5874, 0.0468, 0.8646], ["O", 0.156, 0.024, 0.6994], ["Al", 0.1766, 0.2176, 0.7745], ["O", 0.7052, 0.5462, 0.6603], ["O", 0.9514, 0.7917, 0.7986], ["O", 0.3777, 0.6586, 0.9608], ["O", 0.5469, 0.3856, 0.9094], ["Ge", 0.1791, 0.7009, 0.8517], ["O", 0.5608, 0.0257, 0.7593], ["O", 0.8383, 0.092, 0.76], ["Al", 0.8327, 0.9958, 0.9434], ["Al", 0.3303, 0.341, 0.6691], ["Al", 0.9582, 0.2802, 0.7746], ["Al", 0.3584, 0.8609, 0.6733], ["Ge", 0.0218, 0.6352, 0.6753], ["O", 0.9584, 0.5785, 0.7119], ["O", 0.7121, 0.8098, 0.7928], ["O", 0.1809, 0.7641, 0.6922], ["Ge", 0.9968, 0.6142, 0.9402], ["O", 0.4989, 0.5185, 0.7524], ["O", 0.0351, 0.2047, 0.7995], ["O", 0.3268, 0.1473, 0.8643], ["O", 0.2597, 0.9179, 0.6499], ["O", 0.0388, 0.74, 0.8563], ["Al", 0.4519, 0.4808, 0.791], ["O", 0.3636, 0.1772, 0.9606], ["O", 0.448, 0.8625, 0.9127], ["Ge", 0.9718, 0.9384, 0.6888], ["O", 0.5255, 0.5382, 0.8593], ["O", 0.5467, 0.7796, 0.8526], ["O", 0.6014, 0.8408, 0.742], ["Al", 0.1864, 0.0484, 0.8898], ["Al", 0.0122, 0.3336, 0.9483], ["Al", 0.9875, 0.8483, 0.8358], ["O", 0.3262, 0.311, 0.7954], ["Al", 0.9208, 0.5908, 0.8742], ["Al", 0.6759, 0.5738, 0.8423], ["O", 0.8913, 0.7663, 0.6967]]}, "definitions": "The barrier for holes is the channel's valence edge less the insulator's, and that for electrons is the insulator's conduction edge less the channel's. By our own rule, the glass's valence edge passes over one filled level for every 20 anions, which in oxides usually puts it 0.2 to 0.7 eV under the highest, and with nitrogen can put it further. Its conduction edge passes over up to as many empty levels that are spread over fewer than ten atoms.", "run_times": ["r²SCAN and HSE06 on the channel's crystal (4 atoms): 11 s on 16 vCPUs (Intel Xeon).", "melt, quench and vibrations of the glass with PET-MAD, 6 runs (117 atoms): 2,836 to 7,201 s each on 4 vCPUs (AMD EPYC).", "r²SCAN relaxation of the glass in the DFT code, 6 runs (117 atoms): 116 to 403 s each on 16 vCPUs (AMD EPYC, Intel Xeon).", "levels of the glass in the DFT code, once with HSE06 and twice with dielectric-dependent PBE0, 6 runs (117 atoms): 180 to 620 s each on 16 vCPUs (AMD EPYC, Intel Xeon).", "melt and quench of the insulator on the channel with PET-MAD, 10 runs (307 atoms): 769 to 2,313 s each on 16 vCPUs (AMD EPYC, Intel Xeon).", "r²SCAN relaxation of the stack in the DFT code, 10 runs (397 atoms): 311 to 1,126 s each on 16 vCPUs (AMD EPYC, Intel Xeon)."]}